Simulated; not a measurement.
{"formula": "UMn4P2", "space_group": "P4_2/mnm", "property": "altermagnetism and spin splitting", "method": {"name": "r²SCAN", "program": "The DFT code and BoltzTraP2 26.3.1", "known_error": "Its classing of a given order agreed with a second analysis for all 137 antiferromagnets in our tests, and r²SCAN overstated the largest splitting by 40% in the one metal that we set against photoemission (Yang et al., arXiv:2405.12575)."}, "notes": ["In the calculated order, spins are opposed in all of the Mn–Mn pairs at 2.69 Å and in none at 2.73 Å. The real crystal's pattern can be another.", "A mean splitting is over a k-mesh with points where symmetry allows no splitting, which in our tests made it typically 5% too low, and can hide most of a small one.", "The remaining notes are on the crystal's structure and ground state.", "A partly filled 5f shell has several states in r²SCAN, and a calculation can end in one that is up to 0.1 eV per atom above the lowest, with another gap and another ranking of the magnetic orders. In our tests, r²SCAN's volumes for metals with moments on uranium ran from 4% too small to 7% too large.", "The moments on uranium are the spins alone, without the orbital moment, which opposes the spin and is usually as large or larger. The real moments on uranium, and their order, may be quite different, and in many such metals they vanish.", "DFT can miss strong correlation in the 5f bands of uranium, so the real states at the Fermi level may be quite different.", "r²SCAN can give a metal moments that are too large, or that the real one lacks, and can choose the wrong order.", "r²SCAN's large moments on Mn made several metals' volumes over 5% too large in our tests."], "values": {"is_altermagnet": true, "largest_spin_moment_within_a_sphere_μB": 3.19, "wave_type": "d", "mean_splitting_in_the_top_1_eV_of_filled_states_eV": 0.037, "mean_splitting_in_the_bottom_1_eV_of_empty_states_eV": 0.043, "largest_splitting_in_those_filled_states_eV": 0.555, "largest_spin_polarisation_of_a_current_percent": 10, "is_clearly_below_other_sorts_of_order": null, "best_other_order_less_best_altermagnet_meV_per_magnetic_atom": 28}, "structure": {"cell": {"a": 7.559, "c": 3.687}, "sites": [["U", "2a", 0, 0, 0], ["Mn", "8i", 0.1656, 0.5787, 0], ["P", "4f", 0.2831, 0.2831, 0]], "relaxed_in": "r²SCAN", "starting_structure": "a calculated one from the Materials Project"}, "ground_state": {"method": "r²SCAN", "program": "dft", "energy_above_hull_meV_per_atom": 0, "magnetic_order": "antiferromagnetic"}, "notes_on_the_results": {"notes": ["It is an altermagnet, of d-wave type. No translation or inversion takes one spin's atoms to the other's, but a fourfold screw rotation does. So the two spins' bands are split, with a sign that changes across two surfaces through Γ. Of the orders that were searched, the best that isn't an altermagnet lies 28 meV per U or Mn atom higher. That compares the best order of each sort on the structure and k-points of the search's rougher runs, and so leaves out what each gains by relaxing. An order that alternates from cell to cell is no altermagnet. For each of the 5 distinct ways to double the cell, the one that is most like this order was also run, with no atom moved from this order's own relaxed structure. The lowest of those, which alternates across the (110) planes, lies 56 meV per U or Mn atom higher. The energy that is given for the best other order counts the lowest of the doubled cells too.", "The splittings leave out spin–orbit coupling, and are between each band and the same band of the other spin at its k-point. The largest splitting found in the top 1 eV of the filled states is 0.55 eV, between −0.40 and +0.16 eV from the Fermi level, at a point near k = (0.21, 0.21, 0.35). Bands are paired in order of energy, which understates a splitting where they cross. By BoltzTraP2, at 300 K and with one relaxation time for both spins, a current is polarised by up to 10%, one way along [1 1 0] and the other way along [1 −1 0]. Here k is in the reciprocal axes of the conventional cell."]}, "run_times": {"this_property": ["BoltzTraP2, band interpolation and Boltzmann transport for one spin (14 atoms, 11 bands, 176 irreducible k-points): 2 s on 16 vCPUs (AMD EPYC).", "r²SCAN single point, 5 runs (spin-polarised): from 31 s (14 atoms, 192 k-points) to 1.8 h (28 atoms, 96 k-points) on 16 vCPUs (AMD EPYC), summing to 1.9 h.", "r²SCAN single point (28 atoms, 96 k-points, spin-polarised): 13 min on 32 vCPUs (AMD EPYC).", "r²SCAN single point, with its SCF unconverged, 2 runs (28 atoms, 96 k-points, spin-polarised): 8.9 to 11 min each on 16 vCPUs (AMD EPYC).", "Together these used 43 vCPU-hours."]}}